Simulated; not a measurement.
{"formula": "Ba2Zn3Al4Sn", "space_group": "P-4m2", "property": "Bader charges", "method": {"name": "r²SCAN, with Bader's analysis of the density", "program": "our DFT code", "known_error": "In our tests on over 100 crystals, our DFT code's and VASP's mean charges of an element differed by 0.01 e in the median, and by about 0.3 e at most, in perchlorates, where our DFT code's match a calculation with all the electrons."}, "notes": ["Sites are numbered by element in the order of the structure's list, and are given only where an element's atoms differ by 0.05 e or more.", "A Bader charge is not an oxidation state: in a salt it's usually smaller, and in an alloy it also counts how the atoms share the space.", "Our own script averages the atoms' charges, and gives any maximum of the density on a bond between two like atoms of a non-metal or metalloid to those atoms.", "Electrons between the atoms, as in an electride, count as an atom's unless the density has a maximum there.", "The values leave out spin–orbit coupling."], "values": {"mean_charges_e": {"Ba": 1.16, "Zn": -0.9, "Al": 0.41, "Sn": -1.27}, "charges_of_unlike_sites_e": {"Zn1": -0.52, "Zn2": -1.08, "Al1": 0.37, "Al2": 0.37, "Al3": 0.45}, "mean_basin_volumes_Å3": {"Ba": 26.6, "Zn": 24.0, "Al": 18.7, "Sn": 33.0}}, "structure": {"cell": {"a": 4.531, "c": 11.352}, "sites": [["Ba", "2g", 0, 0.5, 0.254], ["Zn", "1a", 0, 0, 0], ["Zn", "2g", 0, 0.5, 0.6262], ["Al", "1c", 0.5, 0.5, 0.5], ["Al", "1d", 0, 0, 0.5], ["Al", "2g", 0, 0.5, 0.8594], ["Sn", "1b", 0.5, 0.5, 0]], "relaxed_in": "r²SCAN", "starting_structure": "a calculated one from the Alexandria database"}, "ground_state": {"method": "r²SCAN", "program": "our DFT code", "energy_above_hull_meV_per_atom": 59, "magnetic_order": "none"}, "run_times": {"this_property": ["Our DFT code, r²SCAN single point with Bader charges (10 atoms, 384 k-points): 31 s on 4 vCPUs (AMD EPYC)."]}}